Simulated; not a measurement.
{"formula": "MgTe2O5", "space_group": "Pbcn", "property": "lattice thermal conductivity", "of": {"temperature_K": 300}, "method": {"name": "the phonons' Boltzmann equation with three-phonon, four-phonon and isotope scattering, and wave-like tunnelling between branches, on forces from r²SCAN", "program": "The DFT code, phono3py 4.13 and FourPhonon 1.3, with our own scripts for the force constants", "known_error": "In our test of r²SCAN near 300 K on 44 crystals that are bonded in three dimensions, it lay typically 13% above single crystals' measured values and 50% above polycrystals', and one in ten was off by a factor of 2."}, "notes": ["The conductivity is a mean over directions, for the perfect lattice as it is at 0 K, whether or not that survives to this temperature.", "The force constants were fitted to the forces in 46 randomly displaced supercells, with Born charges found by perturbation theory with r²SCAN.", "The strongest bonds set the cubic forces' share, which says little of a loosely held atom.", "The carriers' medians are weighted by the heat that each mode carries, and that of the free path needn't be the product of the other two. These medians follow whichever modes still carry the heat, so more scattering can raise them.", "Branches are counted from the lowest at each wavevector.", "The phonons' mesh has 175 wavevectors, and a listed mode's share of the heat is that of all its equivalent wavevectors together. The modes nearest Γ also stand for the longer waves that the mesh misses, so their shares, and those of the lowest frequencies, depend on the mesh.", "Tunnelling between branches is in the conductivity, and is left out of the shares of the heat and of the medians.", "The grains' walls are taken to scatter every phonon. The values by axis within one grain have the bulk crystal's tunnelling.", "An element's sites are numbered in the order in which the structure lists them.", "Wavevectors q are in the reciprocal axes of the conventional cell.", "The values leave out spin–orbit coupling.", "The remaining notes are on the crystal's structure and ground state.", "The gap in r²SCAN is typically 20 to 30% too narrow, by our tests."], "structure": {"cell": {"a": 7.291, "b": 10.697, "c": 5.988}, "sites": [["Mg", "4c", 0, 0.0574, 0.25], ["Te", "8d", 0.1347, 0.3455, 0.009], ["O", "4c", 0, 0.4372, 0.25], ["O", "8d", 0.1485, 0.066, 0.5504], ["O", "8d", 0.1897, 0.2051, 0.1832]], "relaxed_in": "r²SCAN", "starting_structure": "a measured one from the Crystallography Open Database"}, "values": {"conductivity_W_per_m_K": 2.6, "conductivity_by_axis_W_per_m_K": {"a": 2.9, "b": 2.5, "c": 2.4}, "isotopically_pure_conductivity_W_per_m_K": 2.6, "conductivity_in_100_nm_grains_W_per_m_K": 2.0, "conductivity_by_axis_within_one_100_nm_grain_W_per_m_K": {"a": 2.2, "b": 1.8, "c": 1.9}, "frequency_below_which_heat_is_carried_in_100_nm_grains_cm-1": {"50%": 54, "90%": 233}, "percent_of_heat_by_the_lowest_three_branches_in_100_nm_grains": 55, "lattice_thermal_diffusivity_mm2_per_s": 1.2, "isochoric_heat_capacity_MJ_per_m3_K": 2.22, "heat_carriers": {"median_free_path_nm": 23, "median_speed_km_per_s": 2.3, "median_lifetime_ps": 9.5, "percent_of_heat_capacity_that_carries_half_the_heat": 0.7}, "frequency_below_which_heat_is_carried_cm-1": {"50%": 44, "90%": 179}, "percent_of_heat_by_frequency_cm-1": {"0 to 50": 57, "50 to 100": 24, "100 to 150": 7, "150 to 200": 3, "200 to 250": 2, "250 to 300": 2, "over 300": 4}, "percent_of_heat_by_branch": {"1": 27, "2": 20, "3": 18, "4": 5, "5": 4, "6": 2, "7 to 96": 23}, "modes_that_carry_the_most_heat": [{"branch": 3, "at": "q = (0, 1/5, 0)", "equivalent_wavevectors": 2, "frequency_cm-1": 30, "speed_km_per_s": 4.8, "lifetime_ps": 40, "percent_of_heat": 5.6}, {"branch": 3, "at": "q = (1/5, 0, 0)", "equivalent_wavevectors": 2, "frequency_cm-1": 42, "speed_km_per_s": 4.2, "lifetime_ps": 19, "percent_of_heat": 3.7}, {"branch": 1, "at": "q = (1/5, 1/5, 0)", "equivalent_wavevectors": 4, "frequency_cm-1": 32, "speed_km_per_s": 2.8, "lifetime_ps": 24, "percent_of_heat": 3.1}, {"branch": 1, "at": "q = (1/5, 1/5, 1/7)", "equivalent_wavevectors": 8, "frequency_cm-1": 31, "speed_km_per_s": 2.2, "lifetime_ps": 22, "percent_of_heat": 3.0}, {"branch": 3, "at": "q = (0, 0, 1/7)", "equivalent_wavevectors": 2, "frequency_cm-1": 33, "speed_km_per_s": 3.9, "lifetime_ps": 20, "percent_of_heat": 2.6}, {"branch": 1, "at": "q = (0, 1/5, 1/7)", "equivalent_wavevectors": 4, "frequency_cm-1": 26, "speed_km_per_s": 2.5, "lifetime_ps": 30, "percent_of_heat": 2.6}, {"branch": 1, "at": "q = (1/5, 0, 1/7)", "equivalent_wavevectors": 4, "frequency_cm-1": 26, "speed_km_per_s": 2.1, "lifetime_ps": 33, "percent_of_heat": 2.4}, {"branch": 2, "at": "q = (1/5, 1/5, 1/7)", "equivalent_wavevectors": 8, "frequency_cm-1": 38, "speed_km_per_s": 2.5, "lifetime_ps": 14, "percent_of_heat": 2.4}], "heat_capacity_weighted_anharmonic_linewidth_percent_of_frequency": 2.8, "cubic_forces_at_classical_thermal_displacements_percent_of_harmonic": 16, "four_phonon_percent_of_heat_carrying_phonons_scattering": 8, "tunnelling_percent_of_conductivity": 16}, "ground_state": {"method": "r²SCAN", "program": "dft", "energy_above_hull_meV_per_atom": 10, "magnetic_order": "none"}, "notes_on_the_results": {"notes": ["The conductivity would be 8% higher without four-phonon scattering, and unchanged in the relaxation-time approximation.", "Our own correction for the longest sound waves, which phono3py's mesh samples poorly, gives 14% of the conductivity.", "Tunnelling isn't calculated again for the mean values without four-phonon scattering, with one isotope of each element and in grains, but is held at 0.43 W/(m K).", "By the fitted force constants, the lowest optical mode at Γ is 41 cm⁻¹, moving the atoms mostly along c, with 79% of its kinetic energy on Te and 19% on O (12% on O1); and the lowest mode of the waves that double the cell, at q = (0, 1/2, 0), is 34 cm⁻¹, moving the atoms mostly along c, with 77% of its kinetic energy on Te and 20% on O. Under 40 cm⁻¹ the fit can be off by tens of cm⁻¹, and can hide a weak instability.", "A separate calculation of its harmonic spectrum, by frozen waves, found no imaginary mode at its own wavevectors."]}, "run_times": {"this_property": ["Drawing of randomly displaced supercells: 3 s on 4 vCPUs (AMD EPYC).", "r²SCAN single point, 50 runs: from 7 s (96 atoms, 2 k-points) to 63 s (160 atoms, 6 k-points) on 16 vCPUs (AMD EPYC), summing to 20 min.", "r²SCAN DFPT permittivity and Born charges with their ground state (32 atoms, 36 k-points, further k-points of its own for the field's response): 56 s on 16 vCPUs (Intel Xeon).", "phono3py and FourPhonon, phonon Boltzmann transport with three-phonon scattering and randomly sampled four-phonon processes, after a fit of force constants to given forces (32 atoms, 175 three-phonon q-points): 6.7 min on 16 vCPUs (Intel Xeon).", "Together these used 7.2 vCPU-hours."]}}